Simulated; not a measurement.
{"formula": "SrPdZn2In", "space_group": "Imm2", "property": "optical response and colour of a metal", "method": {"name": "r²SCAN", "program": "dft", "known_error": "In our tests on 21 metals, its reflectance near 633 nm missed the measured one by 4 percentage points in the median, but by 19 to 28 in copper, TiN and AuAl₂, and in an earlier test by 38 in VN."}, "notes": ["The spectrum is that of independent particles, without local fields or spin–orbit coupling. The free electrons' damping isn't calculated, but taken as 0.1 eV. The transitions between bands are smeared by 0.1 eV, and their lifetimes, which would smooth peaks and dips, are left out.", "A reflectance is a flat surface's at normal incidence, and the colour is that of its mirror reflection in daylight. They and ε are means over polarisations. The film is free-standing and has that mean ε, and the sunlight is AM1.5G. The sphere is far smaller than the wavelength, and a value for a range is a mean over photon energy.", "The lowest plasmon is taken as the first energy at which ε₁ rises through zero with an ε₂ under 2, or under 5 if that zero is sharp. The strongest peak of energy loss can lie far higher. Over 8 eV ε₁ often grazes zero, so the plasmon can be many eV wide, and another zero could have counted. Its energy hasn't been tested against measurement."], "structure": {"cell": {"a": 4.382, "b": 4.394, "c": 11.333}, "sites": [["Sr", "2a", 0, 0, 0], ["Pd", "2a", 0, 0, 0.3875], ["Zn", "2a", 0, 0, 0.6104], ["Zn", "2b", 0, 0.5, 0.2568], ["In", "2b", 0, 0.5, 0.7514]], "relaxed_in": "r²SCAN", "starting_structure": "a calculated one from the Alexandria database"}, "values": {"unscreened_plasma_energy_of_free_electrons_eV": 5.52, "least_unscreened_plasma_energy_over_polarisations_eV": 4.38, "polarisation_of_plasmon_and_onset": "along b", "lowest_plasmon_eV": 10.39, "interband_onset_eV": null, "reflectance_percent": {"450 nm": 65, "550 nm": 77, "633 nm": 80, "650 nm": 79}, "permittivity_at_633_nm": {"ε1": -18, "ε2": 12}, "interband_ε2": {"0.5 eV": 70, "0.75 eV": 51, "1 eV": 47, "1.25 eV": 31, "1.5 eV": 25, "2 eV": 10, "3 eV": 4.6, "5 eV": 4.1}, "plasmonic_quality_−ε1/ε2_at_633_nm": 1.6, "colour_CIELAB": {"L*": 90, "a*": -1, "b*": 10, "C*": 10}, "sunlight_absorbed_by_an_opaque_piece_percent": 25, "daylight_through_a_10_nm_film_percent": 37, "width_of_hyperbolic_range_eV": 0.0, "absorption_of_a_small_sphere_in_water_um2_per_um3": {"400 to 700 nm": 29, "700 to 1350 nm": 3.2}, "mean_interband_ε2_from_800_to_2500_nm": 42}, "ground_state": {"method": "r²SCAN", "program": "dft", "energy_above_hull_meV_per_atom": 88, "magnetic_order": "none"}, "notes_on_the_results": {"notes": ["The free electrons' plasma energy is 5.52 eV (6.0 along a, 6.0 along b and 4.4 along c). The plasmon is given for light polarised along b, where the crystal conducts best. With the transitions between bands, the lowest plasmon lies at 10.39 eV, where that polarisation's ε₁ rises through zero and ε₂, with the free electrons' part, is 0.96.", "Up to 8 eV, the mean ε₂ of the transitions between bands has a local peak of 6.2 at 3.8 eV. For light polarised along b, the ε₂ of the transitions between bands is already over 1 at 0.3 eV, the lowest energy that is looked at, so no onset is given. A clear window, in which it stays under 1 just above the plasmon, is looked for only where the plasmon lies under 5 eV.", "Between 0.5 and 5 eV, a small sphere of it in water absorbs with its most prominent peak at 3.12 eV, where its cross-section for each volume is 70 μm² per μm³ and ε is −2.1 + 4.1i for the polarisation that absorbs most. By 5 eV that cross-section has risen further, to 121. The sphere's plasmon needs ε₁ near −3.5 and a small ε₂.", "From 3.44 eV to 3.66 eV, ε₁ is negative for one polarisation and positive for another. But to count as hyperbolic it has to be larger in size than ε₂ in both, and no such range is 0.05 eV wide. Within that stretch it comes nearest at 3.56 eV, where ε is −2.1 + 5.4i along a, −2.5 + 5.5i along b and 0.70 + 6.3i along c."]}, "run_times": {"this_property": ["r²SCAN single point with independent-particle optics (5 atoms, 576 k-points, 77 bands, k·p interpolation between the k-points): 90 s on 4 vCPUs (AMD EPYC)."]}}